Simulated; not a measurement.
{"formula": "Fe3O2F2", "space_group": "Pmma", "property": "phonon spectrum", "method": {"name": "harmonic phonons by finite displacements in r²SCAN+U", "program": "Our DFT code for the forces and phonopy 4.13 for the interpolation, with our own scripts for the force constants and sums", "known_error": "In our tests of r²SCAN, 11 of 136 crystals with a measured structure had an imaginary mode, and in 7 crystals whose lowest mode was at 20i to 73i cm⁻¹, VASP's lay within 9 cm⁻¹ of it."}, "notes": ["The force constants are from frozen waves at 10 distinct wavevectors, on a superlattice that is at least 12 Å across.", "Its magnetic state has less symmetry than its space group, as has any distortion that comes with it, which can split modes, and where it makes two kinds of one named point, the softer is listed.", "The LO–TO splitting is from Born charges and ε∞ found by perturbation theory in our DFT code with PBEsol+U, on the crystal as relaxed in PBEsol+U, with a U of 3.5 eV on Fe, so the longitudinal modes and the highest frequency are less sure than the rest.", "The optical frequencies at Γ are without the shift of the longitudinal modes.", "The zone's boundary is listed only where a wave doubles the cell.", "The forces are those of its calculated ferrimagnetic order at 0 K.", "The dispersion's lines are in the reciprocal axes of the conventional cell, and run from Γ up to the wave that doubles the primitive cell. A point with * is interpolated, which is least sure for the lowest branches, and can make a real mode imaginary. At ζ = 0 the longitudinal modes have their shift for that direction. The moments make some equivalent directions unlike. Each line is only one of those, and its indices don't say which.", "A negative frequency is an imaginary one.", "Wavevectors q are in the reciprocal axes of the conventional cell.", "The remaining notes are on the crystal's structure and ground state.", "In our tests on oxides, the gap in r²SCAN with a U missed measured ones by 0.5 eV on average, and was about as often too wide as too narrow.", "r²SCAN+U can choose the wrong magnetic order, or give one to a crystal that really has none."], "caution": "Some of these results are doubtful; see the notes after them.", "structure": {"cell": {"a": 6.291, "b": 3.193, "c": 8.355}, "sites": [["Fe", "2a", 0, 0, 0], ["Fe", "2e", 0.25, 0, 0.3183], ["Fe", "2f", 0.25, 0.5, 0.7296], ["O", "4i", 0.0349, 0, 0.7683], ["F", "2f", 0.25, 0.5, 0.0172], ["F", "2f", 0.25, 0.5, 0.4783]], "relaxed_in": "r²SCAN+U (U = 2.5 eV on Fe)", "starting_structure": "a calculated one from the Materials Project"}, "values": {"has_imaginary_modes": true, "most_imaginary_frequency_cm-1": -394, "most_imaginary_at": "q = (0, 0, 1/2)", "highest_frequency_cm-1": 648, "optical_frequencies_at_gamma_cm-1": [-392, -391, 60, 79, 87, 97, 113, 127, 128, 135, 139, 143, 148, 181, 184, 190, 220, 235, 254, 257, 257, 267, 270, 282, 298, 307, 308, 341, 356, 370, 394, 449, 472, 524, 525, 537, 564, 621, 627], "highest_longitudinal_frequency_at_gamma_cm-1": 644, "frequencies_at_zone_boundary_cm-1": {"q = (0, 0, 1/2)": [-394, -390, 27, 38, 52, 65, 70, 102, 109, 117, 118, 118, 123, 135, 137, 138, 172, 192, 216, 221, 231, 257, 258, 265, 267, 282, 283, 286, 306, 308, 344, 353, 372, 449, 460, 473, 524, 528, 541, 603, 626, 644], "q = (1/2, 0, 0)": [-384, -382, 62, 62, 71, 75, 84, 85, 127, 128, 129, 134, 139, 139, 154, 154, 189, 193, 218, 219, 237, 241, 256, 256, 263, 268, 288, 290, 308, 308, 340, 340, 372, 373, 484, 488, 528, 532, 581, 584, 644, 648], "q = (1/2, 0, 1/2)": [-384, -382, 68, 71, 77, 78, 86, 90, 105, 106, 128, 134, 140, 141, 173, 174, 195, 195, 209, 211, 230, 230, 263, 263, 267, 268, 272, 274, 308, 308, 340, 340, 378, 380, 485, 490, 517, 526, 588, 602, 638, 644], "q = (0, 1/2, 0)": [-81, 84, 96, 107, 110, 130, 131, 139, 145, 147, 148, 152, 164, 176, 178, 181, 188, 220, 227, 243, 253, 255, 259, 262, 273, 287, 336, 346, 348, 355, 360, 368, 372, 377, 443, 454, 490, 494, 511, 520, 580, 586], "q = (0, 1/2, 1/2)": [-37, 68, 79, 95, 116, 126, 127, 136, 139, 146, 153, 155, 164, 176, 180, 190, 194, 206, 236, 244, 253, 255, 260, 262, 283, 287, 338, 339, 346, 351, 357, 366, 373, 377, 445, 451, 488, 491, 516, 523, 580, 587], "q = (1/2, 1/2, 1/2)": [68, 74, 110, 111, 122, 130, 143, 149, 149, 155, 168, 172, 176, 177, 195, 198, 198, 201, 231, 232, 235, 238, 262, 266, 291, 291, 318, 321, 369, 372, 376, 380, 386, 403, 438, 439, 481, 483, 526, 537, 583, 583], "q = (1/2, 1/2, 0)": [83, 92, 113, 116, 130, 134, 137, 140, 144, 152, 160, 161, 175, 177, 191, 193, 208, 212, 231, 232, 232, 235, 260, 264, 293, 293, 310, 319, 366, 372, 376, 381, 394, 405, 438, 440, 486, 489, 522, 532, 583, 583]}, "dispersion_cm-1": {"(ζ, 0, 0)": {"ζ = 0": [-392, -391, 0, 0, 0, 60, 79, 87, 106, 113, 127, 129, 135, 139, 144, 148, 181, 184, 190, 220, 235, 256, 257, 267, 270, 282, 298, 304, 307, 308, 341, 356, 370, 394, 449, 502, 524, 537, 561, 614, 621, 631], "ζ = 1/4*": [-390, -385, 28, 42, 66, 79, 80, 99, 105, 118, 124, 132, 136, 139, 143, 167, 178, 187, 189, 228, 235, 250, 260, 260, 267, 275, 295, 298, 307, 308, 340, 349, 370, 383, 463, 499, 525, 534, 570, 598, 634, 642], "ζ = 1/2": [-384, -382, 62, 62, 71, 75, 84, 85, 127, 128, 129, 134, 139, 139, 154, 154, 189, 193, 218, 219, 237, 241, 256, 256, 263, 268, 288, 290, 308, 308, 340, 340, 372, 373, 484, 488, 528, 532, 581, 584, 644, 648]}, "(0, ζ, 0)": {"ζ = 0": [-392, -391, 0, 0, 0, 60, 79, 87, 97, 113, 127, 128, 135, 140, 143, 148, 181, 184, 190, 220, 235, 254, 257, 257, 270, 282, 291, 298, 308, 336, 341, 370, 394, 449, 470, 472, 524, 525, 537, 564, 621, 627], "ζ = 1/4*": [-167, -163, 62, 97, 100, 108, 110, 119, 124, 127, 146, 149, 149, 152, 175, 176, 191, 205, 212, 227, 232, 237, 237, 242, 260, 269, 277, 289, 328, 346, 364, 372, 425, 426, 445, 477, 509, 517, 521, 541, 601, 605], "ζ = 1/2": [-81, 84, 96, 107, 110, 130, 131, 139, 145, 147, 148, 152, 164, 176, 178, 181, 188, 220, 227, 243, 253, 255, 259, 262, 273, 287, 336, 346, 348, 355, 360, 368, 372, 377, 443, 454, 490, 494, 511, 520, 580, 586]}, "(0, 0, ζ)": {"ζ = 0": [-392, -391, 0, 0, 0, 60, 79, 87, 97, 113, 127, 128, 135, 139, 144, 148, 181, 188, 202, 220, 235, 256, 257, 262, 267, 276, 282, 298, 307, 308, 341, 356, 370, 449, 465, 472, 524, 526, 537, 603, 621, 641], "ζ = 1/4*": [-393, -391, 17, 23, 57, 58, 74, 74, 106, 115, 120, 121, 135, 138, 140, 161, 162, 193, 202, 220, 235, 257, 257, 267, 268, 276, 282, 293, 306, 308, 342, 355, 371, 449, 462, 473, 524, 527, 539, 603, 624, 642], "ζ = 1/2": [-394, -390, 27, 38, 52, 65, 70, 102, 109, 117, 118, 118, 123, 135, 137, 138, 172, 192, 216, 221, 231, 257, 258, 265, 267, 282, 283, 286, 306, 308, 344, 353, 372, 449, 460, 473, 524, 528, 541, 603, 626, 644]}}, "density_of_states": {"bin_width_cm-1": 40, "percent_of_modes": [1, 4, 10, 13, 11, 8, 13, 5, 5, 6, 4, 3, 5, 4, 3, 3, 0], "percent_imaginary": 3.5}, "mean_frequency_cm-1": null, "zero_point_energy_meV_per_atom": null, "vibrational_entropy_J_per_K_mol_atoms": null, "isochoric_heat_capacity_J_per_K_mol_atoms": null}, "ground_state": {"method": "r²SCAN+U", "program": "our DFT code", "energy_above_hull_meV_per_atom": 57, "magnetic_order": "ferrimagnetic"}, "notes_on_the_results": {"notes": ["There are imaginary modes at 8 of the 10 wavevectors that were calculated. The lowest calculated mode is 394i cm⁻¹ at q = (0, 0, 1/2). It has 100% of its kinetic energy on O, and moves the atoms mostly along b. O moves furthest. So the crystal, as calculated, would distort at 0 K.", "The sums over the modes don't count as values, since they need every mode to be real. With every imaginary mode, which is 3.5% of all, taken as a real one of the same size, the sums over the zone give a mean frequency of 276 cm⁻¹, a zero-point energy of 51.2 meV per atom, and at 298 K an entropy of 24.4 and a heat capacity of 21.0 J/(K·mol of atoms).", "In a magnet with a gap, an imaginary mode of over half the spectrum's highest frequency may mean that the electrons' calculated state is itself unstable, or nearly so, to another order of charges or orbitals. Its size may then be far off, and it needn't show that the real crystal distorts.", "The remaining notes are on the crystal's structure and ground state.", "Another structure of this formula, one from the Materials Project in space group P2_1/c, lies 12 meV per atom below the crystal.", "The lowest calculated mixture of competing phases rests on the fitted energy of Fe, with which that metal's compounds are usually off by 0.1 eV for each of its atoms, and seldom by over 0.3. Alloys and other metal-rich compounds of Fe are left out in r²SCAN+U, and one of them might lower the mixture.", "In its magnetic order, a distortion strains the crystal by up to 0.3% and shifts atoms by up to 0.02 Å, which is averaged out in the structure that is given."]}, "run_times": {"this_property": ["Our DFT code, r²SCAN+U single point, 168 runs (spin-polarised): from 7 s (14 atoms, 128 k-points) to 8.9 min (56 atoms, 32 k-points) on 16 vCPUs, summing to 8.4 h.", "Our DFT code, PBEsol+U single point, 4 runs (14 atoms, spin-polarised): from 10 s (36 k-points, light settings) to 20 s (60 k-points) on 4 vCPUs (Intel Xeon), summing to 58 s.", "Our DFT code, PBEsol+U single point (14 atoms, 216 k-points, spin-polarised): 21 s on 16 vCPUs (Intel Xeon).", "Our DFT code, PBEsol+U search for the lowest filling of the orbitals, 2 runs (14 atoms, 18 k-points, spin-polarised, light settings): 21 s to 2.3 min each on 4 vCPUs (Intel Xeon).", "Our DFT code, PBEsol+U relaxation (14 atoms, 60 k-points, spin-polarised, 6 steps): 6 s on 16 vCPUs (AMD EPYC).", "Our DFT code, PBEsol+U single point with band energies, 2 runs (14 atoms, 216 k-points, spin-polarised): 17 s (bands at 25 k-points) and 27 s (bands at 118 k-points) on 16 vCPUs (Intel Xeon).", "Our DFT code, PBEsol+U DFPT permittivity and Born charges with their ground state (14 atoms, 140 k-points, 336-point k-mesh for the field's response in a reduced basis, spin-polarised): 9.6 min on 16 vCPUs (Intel Xeon).", "phonopy, phonon spectrum and thermal properties from given force constants (14 atoms): 4 s on 4 vCPUs (AMD EPYC).", "phonopy, phonon density of states from given force constants (14 atoms): 2 s on 4 vCPUs (AMD EPYC).", "phonopy, phonon dispersion from given force constants (14 atoms): 1 s on 4 vCPUs (AMD EPYC).", "Together these used 138 vCPU-hours."]}}